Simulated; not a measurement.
{"film": "amorphous In–Zn oxide (In:Zn = 1:5)", "defect": "a doubly ionised oxygen vacancy", "series": "Oxygen vacancies in whole cells of amorphous In–Ga–Zn oxides, from film to film", "method": "Plane-wave PAW DFT in our DFT code, at the one k-point (¼, ¼, ¼) and at the film's own fixed lattice. r²SCAN found the structures, with the middle of a smooth cutoff at 330 eV in the searches and then at 540 eV. HSE06, DD-PBE0 and HISS are single points at those structures, at 510 eV. DD-PBE0 has 1/ε∞ = 0.253 of exact exchange, by the film's calculated ε∞, and HISS is a double range-separated hybrid. An even number of electrons was relaxed without spin, and then tested for a lower magnetic state in r²SCAN, but not in the hybrids. \"HSE06, relaxed\" has each structure converged again in HSE06. The search alone was at the k-point (½, ½, ½). A site is named by the metals about its O in the perfect film. A vacancy's site is the O's place that is left over when all O are matched to those by the least movement. The vacancy was relaxed at every O, and again with each near O halfway into it. Further starts came from a learned potential, which relaxed nine hard shakes at every O, and annealed the 16 lowest sites for 16 ps at up to 900 K. The neutral vacancy was relaxed at every O and about the lowest ionised forms, with metals drawn together, but had no anneal of its own, which may raise the level. A neutral form counts only if it keeps its electrons, though one that gives them to the conduction band may lie lower. A minimum or a hop wasn't kept if its atoms that move over 0.5 Å (16 or more, for a neutral form) form a chain across the cell, and so join their own images. A glass can relax for good when it's disturbed. So at low or limiting minima the defect was undone and the film relaxed, and any gain of over 0.05 eV was added back there, and at each minimum that is nearer to that film than to the first. That test can miss a gain, so a low site may still owe some of its depth to one. It can also find a gain that a form hadn't taken, which puts that form too high. A vacancy's O was put back in its own place and in other holes, 24 of them for the lowest sites. A minimum's chain across the cell was counted from the first film. But once the search had ended, up to two refused minima of charge +2 were tested further, if they lay over 0.05 eV under the lowest and had no chain as counted from a film that had relaxed for good. Each was kept if it stayed that low after more tests for a gain, and also after allowing for its change against plain vacancies in a cell four times as large. A gain that those tests found was also added back at any kept minimum that is nearer to its film than to every earlier one. The table's energies are r²SCAN single points at 540 eV on the search's structures. An O's lowest minimum may also be one that the search for hops came upon, and the low sites were searched hardest. The cell's lowest were relaxed again at 540 eV. A linear fit of ours, of the hybrids' energies to interatomic distances, then picked any further minima of charge +2 that a hybrid might put under the lowest, and up to three of those were converged too. One was passed over if it lay in another relaxed film, or if its own or a neighbour's undoing showed a gain in r²SCAN, or by that fit one of over half its depth in a hybrid. No value is the fit's. A formation energy has the Fermi level at the same method's conduction edge, with the atoms at rest, counts O from ½O₂ and H from ½H₂, and has Kumagai and Oba's correction for a charge's images, as the mean over the cell's converged structures at that charge. The level is the Fermi level at which the lowest forms that were found at the two charges tie, wherever they lie in the cell. It's counted from that edge, so one in the gap is negative. Lengths, charges and harmonic wavenumbers are r²SCAN's. In, Ga and Zn count as bonded to O within 2.65, 2.35 and 2.5 Å, and to H within 2.45, 2.2 and 2.25. A bond to O is broken or made if it passes that by 0.15 Å on both sides.", "film's_making": "The film is modelled by 6 cubic, periodic and stoichiometric cells of 150 atoms, with no surface and no hydrogen of their own. A learned potential cooled each from a melt, at 30 K/ps from 1,900 to 700 K, at no pressure. Most compositions were cooled more slowly, but those like this one then tend to crystallise. 2 more of this film's cells were dropped for beginning to crystallise. r²SCAN relaxed the cells to zero pressure, though a cube keeps a shear stress of about 1 GPa, and aged them: it put a vacancy (neutral, and +2) or a proton at each O, or a hydride beside each metal atom, relaxed, undid that and relaxed again, and kept any form that was over 0.04 eV lower with no O–O or metal–metal bond. A wider search can still find lower ones. A sputtered or ALD film isn't made so, and its structure may differ.", "known_errors": "In six cells of different compositions, r²SCAN's search for the ionised vacancy went on with more starts at every O, about 65% more hops and a longer anneal at 1,000 K, which lowered the lowest site in two, by 0.05 and 0.15 eV (2 and 10% of the long-range barrier). None of those cells was of lowered density. A minimum that is nearer to several relaxed films than to the first takes the greatest of their gains, which may be too much. At the search's own sites every method takes r²SCAN's gain, which the lowest has in about a third of the cells. Some of a site's depth in a hybrid may be a gain of the film's that r²SCAN lacks. The remaining tests were of defects at single sites in such films. Forms in five compositions were relaxed again in cells eight times as large, in r²SCAN at the lower cutoff and with no new search. Some bare vacancies then gave their electrons to the band, and fell by 0.4 to 1.5 eV (30% of r²SCAN's gap or more), so the small cell can hold forms that a film wouldn't. They were all three neutral ones whose filled level lay within 0.3 eV of the conduction edge, three of 13 from there to 0.7, and seven of nine at +1 within 0.6, but none of 13 deeper forms. With electrons kept at the defect, 39 levels moved by 0.05 eV (root mean square; 4% of that gap), and 81 formation energies by 0.06, but 20 others, in which more than five atoms move over 0.5 Å, by 0.18 (15%). At the same structures, 16 r²SCAN levels differed in VASP by 0.04 eV, and 40 formation energies by 0.07 (root mean squares; 3 and 5% of the gap). From each method's conduction edge, 29 levels lay on average 0.57 eV higher in r²SCAN than in the RPA with G₀W₀'s edge, and 0.40 higher in HSE06 (19 and 14% of G₀W₀'s gap). DD-PBE0's and HISS's differed from the RPA's by 2 and 5% of it (root mean squares), though their gaps are 17% wider.", "lab_check": "We found no measured thermodynamic level or formation energy of this defect in an amorphous film, so those and their trends with composition are unchecked. In crystalline ZnO, each method makes the vacancy deep, with no stable +1 charge, as is observed. Its filled level's depth there was 32% (1.0 eV) less than its absorption peak's energy in HSE06, which misses our bar of 0.8 eV, and 9 to 11% less in DD-PBE0 and HISS. With no bar set, 53 neutral vacancies' filled levels in amorphous InGaZnO₄ were compared with the mean optical depths of states in two sorts of transistor, which were put down to vacancies only by comparison with DFT. On average HSE06's were 17 and 31% too shallow, DD-PBE0's 36 and 13% too deep, and HISS's within 15%. HSE06's gap of amorphous InGaZnO₄ is 21% under measured ones, and DD-PBE0's and HISS's are 8 to 9% over.", "cell": {"name": "cell 2", "atoms": "In12 Zn60 O78", "side_Å": 12.24, "film's_density_g/cm³": 5.92, "defects_per_cm³": "5e+20"}, "table_in_r²SCAN": {"columns": "the O that was taken out and its metals; after a plain relaxation, the O whose place is vacant, the furthest move of an atom in Å and the energy; and the energy of the lowest minimum that was found with the first O's place vacant. Energies are in eV, over the table's lowest.", "rows": ["72 Zn4 72 0.8 1.37 1.37", "73 InZn3 73 0.3 2.00 1.89", "74 Zn4 74 0.6 3.38 3.38", "75 In2Zn 144 2.4 0.26 1.62", "76 InZn4 76 0.7 1.97 1.65", "77 InZn3 77 0.7 1.95 1.28", "78 InZn3 97 2.0 1.34 1.98", "79 InZn4 95 1.7 1.42 none", "80 Zn4 80 0.7 2.29 1.86", "81 Zn4 75 2.0 1.71 2.04", "82 Zn4 82 0.9 2.23 2.20", "83 InZn3 83 0.8 0.86 0.40", "84 In2Zn2 84 0.6 2.20 1.78", "85 Zn4 85 0.7 2.06 1.87", "86 In2Zn2 86 1.0 1.74 1.68", "87 InZn3 87 0.6 1.84 1.55", "88 In2Zn2 88 1.0 2.18 2.18", "89 In2Zn2 89 0.9 1.54 1.54", "90 Zn4 144 2.2 0.26 none", "91 InZn3 91 0.5 1.98 1.09", "92 InZn3 92 0.8 2.13 1.33", "93 Zn4 93 1.5 2.00 1.24", "94 Zn4 94 0.6 1.92 1.59", "95 InZn3 95 1.1 1.58 1.41", "96 Zn4 96 1.0 2.22 2.22", "97 Zn4 97 0.5 1.06 0.82", "98 Zn4 98 1.4 1.74 1.01", "99 Zn4 99 1.2 1.04 0.57", "100 Zn4 100 1.2 2.01 2.01", "101 In3Zn2 101 0.7 1.80 1.70", "102 InZn3 102 0.6 2.33 2.10", "103 Zn4 103 0.5 2.58 2.31", "104 In2Zn2 104 1.0 2.17 1.66", "105 Zn4 105 1.3 0.00 0.00", "106 Zn4 106 0.6 1.82 1.00", "107 InZn3 107 0.3 2.93 2.86", "108 InZn3 108 0.6 3.13 3.13", "109 InZn3 109 0.8 2.86 2.86", "110 InZn3 110 1.1 2.91 2.72", "111 InZn3 111 0.6 3.30 3.30", "112 Zn4 112 1.2 2.67 2.67", "113 Zn4 113 1.0 2.54 2.54", "114 In3Zn 114 0.3 2.43 2.32", "115 InZn3 115 1.1 2.65 2.17", "116 Zn4 116 1.2 2.74 2.55", "117 Zn4 117 1.1 1.52 0.73", "118 InZn3 118 0.7 1.75 1.09", "119 InZn3 119 0.6 2.66 2.30", "120 In3Zn 120 1.0 1.82 1.82", "121 InZn3 121 0.9 3.21 3.21", "122 InZn3 122 0.5 2.85 2.85", "123 InZn3 123 0.6 2.19 2.19", "124 In2Zn2 124 0.8 2.32 1.88", "125 Zn4 125 0.5 2.93 1.75", "126 InZn3 126 1.1 1.75 1.75", "127 InZn3 83 2.8 0.78 0.50", "128 InZn3 128 1.6 1.85 1.80", "129 InZn3 129 0.5 1.50 0.94", "130 Zn4 130 0.4 3.30 2.61", "131 InZn3 131 0.8 2.06 2.00", "132 InZn3 132 1.5 3.03 2.31", "133 InZn3 133 0.7 2.69 2.21", "134 In2Zn2 134 0.8 2.79 2.61", "135 InZn3 135 0.7 3.74 3.74", "136 InZn3 136 0.9 2.81 2.14", "137 Zn4 137 0.9 2.34 2.34", "138 InZn3 138 1.5 1.63 1.62", "139 InZn3 139 0.8 2.10 2.10", "140 Zn4 144 1.5 0.90 1.63", "141 InZn3 141 0.7 1.46 1.21", "142 Zn4 86 1.6 1.68 none", "143 InZn3 143 0.8 2.23 2.23", "144 Zn5 144 0.9 0.26 0.24", "145 In2Zn2 145 0.6 2.56 2.56", "146 Zn4 146 0.9 2.84 2.78", "147 InZn3 147 0.5 3.14 3.14", "148 Zn4 148 0.7 1.42 1.42", "149 InZn3 149 0.6 2.25 2.21"], "after_a_plain_relaxation": {"mean_eV": 2.07, "standard_deviation_eV": 0.76, "mean_by_metals_eV": {"Zn4": "1.95 at 28 sites", "In2Zn2": "2.19 at 8 sites", "InZn3": "2.27 at 35 sites"}}}, "cell's_gap_eV": {"r²SCAN": 0.86, "HSE06": 1.95, "DD-PBE0": 2.67, "HISS": 2.81, "HSE06, relaxed": 1.99}, "lowest_at_charge_+2": [{"site": "O 105 (Zn4)", "its_metals_in_the_perfect_film_(and_how_many_O_each_has)": "Zn at 1.95 Å (5 O), Zn at 1.96 Å (4 O), Zn at 2.01 Å (4 O), Zn at 2.33 Å (5 O)", "film's_change": {"furthest_move": "Zn by 1.26 Å", "move_over_0.5_Å": "1 Zn and 1 O", "bonds_broken": "1 Zn–O", "bonds_made": "2 Zn–O"}, "atoms_within_3.5_Å_xyz": "Zn 1.47 0.71 1.12; O 1.38 1.81 -0.59; O -0.16 0.60 2.27; Zn -1.16 -1.00 1.81; Zn -0.56 2.19 -0.82; Zn 1.14 -2.27 0.03; O 0.74 -1.62 -1.81; O -2.39 1.34 -0.34; O 2.13 -1.13 1.39; O -0.51 -2.70 1.21; Zn -1.19 -1.81 -2.32; Zn -3.12 -0.53 -0.39; Zn 1.34 -0.21 -3.07; O -3.02 -0.60 1.61", "formation_energy_eV": {"r²SCAN": 1.22, "HSE06": 1.4, "DD-PBE0": 2.04, "HISS": 2.34, "HSE06, relaxed": 1.43}}, {"site": "O 105 (Zn4)", "its_metals_in_the_perfect_film_(and_how_many_O_each_has)": "Zn at 1.95 Å (5 O), Zn at 1.96 Å (4 O), Zn at 2.01 Å (4 O), Zn at 2.33 Å (5 O)", "film's_change": {"furthest_move": "Zn by 1.28 Å", "move_over_0.5_Å": "1 Zn and 3 O", "bonds_broken": "1 In–O and 3 Zn–O", "bonds_made": "3 Zn–O"}, "atoms_within_3.5_Å_xyz": "Zn 1.46 0.70 1.11; O 1.39 1.80 -0.60; O -0.17 0.62 2.28; Zn -0.54 2.18 -0.82; Zn -1.16 -1.00 1.85; Zn 1.12 -2.26 0.02; O 0.72 -1.62 -1.81; O -2.36 1.29 -0.32; O 2.11 -1.12 1.38; O -0.50 -2.69 1.25; Zn -1.21 -1.81 -2.33; Zn -3.12 -0.58 -0.35; Zn 1.34 -0.21 -3.08; O -3.03 -0.63 1.64", "formation_energy_eV": {"r²SCAN": 1.3, "HSE06": 1.42, "DD-PBE0": 2.06, "HISS": 2.33, "HSE06, relaxed": 1.45}}, {"site": "O 105 (Zn4)", "its_metals_in_the_perfect_film_(and_how_many_O_each_has)": "Zn at 1.95 Å (5 O), Zn at 1.96 Å (4 O), Zn at 2.01 Å (4 O), Zn at 2.33 Å (5 O)", "film's_change": {"furthest_move": "Zn by 1.28 Å", "move_over_0.5_Å": "1 Zn and 2 O", "bonds_broken": "1 Zn–O", "bonds_made": "2 Zn–O"}, "atoms_within_3.5_Å_xyz": "Zn 1.51 0.72 1.13; Zn -0.53 2.13 -0.85; O 1.41 1.80 -0.59; Zn -1.14 -0.95 1.84; O -0.13 0.64 2.29; Zn 1.17 -2.24 0.03; O 0.79 -1.61 -1.82; O -2.38 1.37 -0.33; O 2.15 -1.11 1.41; O -0.46 -2.63 1.23; Zn -1.14 -1.76 -2.35; Zn -3.12 -0.49 -0.37; Zn 1.38 -0.20 -3.09; O -2.48 -2.14 -1.07; O -2.99 -0.56 1.63", "formation_energy_eV": {"r²SCAN": 1.34, "HSE06": 1.48, "DD-PBE0": 2.11, "HISS": 2.36, "HSE06, relaxed": 1.5}}], "lowest_at_charge_0,_from_198_starts": [{"site": "O 95 (InZn3)", "trapped_electrons": {"of_the_highest_filled_level": "Zn with 3 O has 17% (and gains 0.56 e), Zn with 3 O has 13% (and gains 0.41 e), Zn with 4 O has 8% (and gains 0.20 e)", "closest_of_those_metals": "Zn–Zn at 2.56 Å, against 3.50 in the perfect film"}, "film's_change": {"furthest_move": "Zn by 0.65 Å", "move_over_0.5_Å": "1 Zn", "bonds_broken": "1 Zn–O"}, "atoms_within_3.5_Å_xyz": "Zn -1.17 0.05 -0.90; Zn -0.15 0.80 1.32; Zn 1.16 1.21 -0.93; O 0.10 0.04 -2.44; Zn -1.56 -1.67 1.20; O 2.29 -0.63 -1.09; In 1.25 -2.39 -0.55; O 0.20 -2.47 1.25; O -2.27 -1.53 -0.56; O 1.32 0.17 2.49; O -1.89 0.01 2.37; O -2.29 1.18 -2.11; Zn 2.86 0.89 1.51; O 2.49 2.27 0.15; Zn 1.31 -1.69 2.74", "formation_energy_eV": {"r²SCAN": 2.83, "HSE06": 2.6, "DD-PBE0": 2.61, "HISS": 2.97, "HSE06, relaxed": 2.59}}, {"site": "O 84 (In2Zn2)", "trapped_electrons": {"of_the_highest_filled_level": "In with 4 O has 17% (and gains 0.72 e), Zn with 3 O has 11% (and gains 0.25 e), Zn with 3 O has 9% (and gains 0.20 e)", "closest_of_those_metals": "In–Zn at 2.64 Å, against 3.00 in the perfect film"}, "film's_change": {"furthest_move": "O by 0.60 Å", "move_over_0.5_Å": "1 O and 1 In", "bonds_broken": "2 Zn–O", "bonds_made": "1 In–O"}, "atoms_within_3.5_Å_xyz": "In -1.31 0.86 -0.51; Zn 0.61 0.54 1.55; Zn 0.77 -0.28 -1.67; O 1.42 -1.28 1.42; O 0.20 -2.16 -1.43; In -0.07 -2.77 0.73; O 2.63 -0.04 -1.28; O -2.21 -0.28 -2.22; O -0.55 0.45 3.09; Zn 3.04 -0.80 0.51; O -1.73 2.57 0.93; O -2.11 -2.47 0.10; O -3.35 0.51 -0.01; O -1.15 2.59 -1.86; O 0.43 0.74 -3.35; Zn -1.78 -2.21 -2.03", "formation_energy_eV": {"r²SCAN": 3.12, "HSE06": 2.87, "DD-PBE0": 2.89, "HISS": 3.22, "HSE06, relaxed": 2.87}}], "level_(+2/0)_from_the_conduction_edge_eV": {"r²SCAN": 0.8, "HSE06": 0.6, "DD-PBE0": 0.29, "HISS": 0.32, "HSE06, relaxed": 0.58}, "methods_agree_on_its_sign": true, "notes": ["The defect was undone at 37 minima of charge +2, and gains of up to 0.10 eV were added back at 44 of all 461."], "run_times": ["rough r²SCAN relaxations of a search, in our DFT code, 103 runs (149 to 150 atoms): 68 to 1,921 s each on 4 vCPUs (AMD EPYC, Intel Xeon).", "relaxations with a learned potential, and not DFT, 2 runs (149 atoms): 44 to 46 s each on one shared H100.", "anneals by molecular dynamics, and relaxations with a learned potential, and not DFT, 2 runs (149 atoms): 301 to 318 s each on one shared H100.", "r²SCAN single points at the search's sites, with the search for lower states, in our DFT code, 6 runs (149 atoms): 23 to 91 s each on one H100.", "r²SCAN relaxation and single point, in our DFT code, 7 runs (149 to 150 atoms): 200 to 416 s each on 8 vCPUs (Intel Xeon).", "single points in HSE06, DD-PBE0, HISS, with the search for lower states, in our DFT code, 15 runs (149 to 150 atoms): 35 to 51 s each on one H100.", "HSE06 relaxation and single point, in our DFT code, 7 runs (149 to 150 atoms): 19 to 25 s each on one H100.", "single points in r²SCAN, HSE06, DD-PBE0, HISS, with the search for lower states, in our DFT code (150 atoms): 101 s on one H100.", "single points in HSE06, with the search for lower states, in our DFT code (150 atoms): 36 s on one H100.", "the whole cell's rough r²SCAN force constants, by finite differences, in our DFT code, 12 runs (149 atoms): 96 to 143 s each on one H100.", "r²SCAN saddle search and single point, in our DFT code, 8 runs (149 atoms): 142 to 683 s each on 8 vCPUs (AMD EPYC, Intel Xeon).", "HSE06 saddle search and single point, in our DFT code, 8 runs (149 atoms): 22 to 55 s each on one H100.", "the molecule O₂ in each method, in our DFT code (2 atoms): 44 s on one H200."]}